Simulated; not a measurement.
{"formula": "Sr5Bi2O2", "space_group": "P4/mmm", "property": "spin–orbit splittings at the band edges", "method": {"name": "r²SCAN with spin–orbit coupling", "program": "dft", "known_error": "In our tests on 11 semiconductors with no atom heavier than tellurium, r²SCAN's split-off energies were typically 5% under the measured ones (in Carrier and Wei, arXiv:cond-mat/0403409), while its gaps are usually too narrow, and its spin splittings have had only one test against measurement (Sakano et al., arXiv:1205.3005)."}, "notes": ["The bands, and so the gap, were made self-consistent with spin–orbit coupling, with no atom moved.", "The crystal has an inversion, which with time reversal keeps every level twofold, so no band's spins are split.", "The remaining notes are on the crystal's structure and ground state.", "The ground state's two gaps alone don't show whether spin–orbit coupling has inverted the bands.", "Without spin–orbit coupling, the gap in r²SCAN+rVV10 of a compound of Pb, Bi or Po can be far wider than the real one, as it is in PbTe and Bi₂Te₃.", "With spin–orbit coupling a gap in r²SCAN+rVV10 is usually too narrow, unless the bands are inverted, so it needn't be nearer the real one than the gap without."], "caution": "Some of these results are doubtful; see the notes after them.", "values": {"r²SCAN_gap_without_the_coupling_eV": 0.98, "r²SCAN_gap_with_the_coupling_eV": 0.47, "valence_top_at": "Γ", "conduction_bottom_at": "Γ", "valence_spin_splitting_meV": 0, "valence_spin_splitting_coefficient_α_eV_Å": 0, "conduction_spin_splitting_meV": 0, "conduction_spin_splitting_coefficient_α_eV_Å": 0}, "structure": {"cell": {"a": 5.063, "c": 10.015}, "sites": [["Sr", "1a", 0, 0, 0], ["Sr", "4i", 0, 0.5, 0.2794], ["Bi", "1c", 0.5, 0.5, 0], ["Bi", "1d", 0.5, 0.5, 0.5], ["O", "2g", 0, 0, 0.2404]], "relaxed_in": "r²SCAN+rVV10", "starting_structure": "a calculated one from the Alexandria database"}, "ground_state": {"method": "r²SCAN+rVV10", "program": "dft", "energy_above_hull_meV_per_atom": 61, "magnetic_order": "none"}, "notes_on_the_results": {"notes": ["In so narrow a gap the coupling may have inverted the bands, which this calculation doesn't check.", "Without the coupling, the valence edge at Γ has three levels within 223 meV. With it, the second pair of levels there lies 162 meV lower than the first, and the third 887 meV lower. The closest fit to one threefold level has a split-off energy of 783 meV. That doesn't count as a value, since without the coupling another level lies 693 meV lower, and the coupling here may be strong enough to mingle the two.", "Without the coupling, the conduction edge isn't a threefold level that lies clear of the other bands, so it gets no split-off energy."]}, "run_times": {"this_property": ["r²SCAN single point, 2 runs (9 atoms): 6 s (75 k-points) and 7 s (144 k-points) on 4 vCPUs (AMD EPYC).", "r²SCAN single point with band energies, 2 runs (9 atoms, 100 k-points): 7 s (bands at 3 k-points) and 15 s (bands at 70 k-points) on 4 vCPUs (AMD EPYC).", "r²SCAN+SOC single point with band energies (9 atoms, 64 k-points, with a search for the band edges over many further k-points): 9 s on 16 vCPUs (AMD EPYC).", "Together these used 4.7 vCPU-minutes."]}}